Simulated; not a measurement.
{"film": "amorphous InGaZnO₄ of low density (4.75 g/cm³)", "defect": "one added H", "method": "Plane-wave PAW DFT in VASP 6.6.1, with the potentials In_d, Ga_d_GW, Zn, O and H, at 450 eV, in a periodic amorphous cell of about 72 metal atoms, made self-consistent at the one k-point (¼, ¼, ¼). Each run begins with a rough one in PBEsol, which in a charged cell gives a BRMIX warning, as it starts from neutral atoms. Every run is a single point at a structure that r²SCAN relaxed in our DFT code, in a cell that a learned potential had quenched. A defect's structure is a minimum from a search about one site. It needn't be the lowest there, nor its charge the stable one. The cell has one defect for about 100 O, and a uniform background cancels any charge. Its O are matched to the perfect film's by the least movement, which also names any vacant site, and a distance from the defect is from the nearest of that site and its H. The O K edge is the absorption of X-rays by one O's 1s electron, in the dipole approximation, as the mean of three polarisations. The cell is made self-consistent, without spin, with a whole 1s electron or half of one taken from that O and from the cell, in the meta-GGA r²SCAN or LAK. With that density held, the empty levels are found at four special k-points. A line's energy is its level, plus the cost in total energy of the whole hole in the same functional, plus one constant for each method, which puts crystalline ZnO's highest peak at 537.6 eV, the median of seven published spectra, which span 1.1 eV. Lines are Gaussians, 1 eV wide at half height, and there are no vibrations or excitations of a second electron. Everything is for 528 to 548 eV. The edge is where the cross-section first reaches 0.25 Mb, the mean energy is weighted by it, and a peak is a maximum that stands out by 3% of the highest. An initial-state shift is the depth of r²SCAN's 1s level with no hole, less the mean in the perfect cell. For that, the levels of the half of the atoms that lie furthest from the defect are aligned with the perfect cell's. The O is the hydroxyl's, or at a vacancy the one within 4 Å whose level the vacancy changes most, up or down. It's compared with the O at the same site of the perfect film. A film's spectrum would be the mean over all its O. The initial-state shifts aren't corrected for the charged defect's periodic images or background. In, Ga and Zn count as bonded to O within 2.65, 2.35 and 2.5 Å, and to H within 2.45, 2.2 and 2.25, and H to O within 1.3.", "film's_making": "The film is modelled by 8 cubic, periodic and stoichiometric cells of 168 atoms, with no surface and no hydrogen of their own. A learned potential cooled each from a melt, at 10 K/ps from 1,900 to 700 K, in a swollen box that it then released, which left it less dense, with wider voids. r²SCAN relaxed the cells to zero pressure, though a cube keeps a shear stress of about 1 GPa, and aged them: it put a vacancy (neutral, and +2) or a proton at each O, or a hydride beside each metal atom, relaxed, undid that and relaxed again, and kept any form that was over 0.04 eV lower with no O–O or metal–metal bond. A wider search can still find lower ones. A sputtered or ALD film isn't made so, and its structure may differ.", "known_errors": "At three sites in r²SCAN with a whole hole, a 3×3×3 mesh in place of the four k-points changed the cross-section by 1% on average, and moved the edge and peaks by at most 0.1 eV, though a faint peak can come or go. No larger cell was tried, and no second code has repeated a spectrum.", "lab_check": "Six measured peaks of crystalline β-Ga₂O₃, In₂O₃ and Mg(OH)₂ were compared with our nearest ones. On the scale that we had fixed beforehand, from the highest peaks of ZnO and MgO, r²SCAN's with a whole hole were 1.0 eV off on average, or 30% of the peaks' spacing, which misses our bar of 15%. That matched different peaks of MgO, so after seeing the spectra we set the scale here on ZnO alone. On it the miss is 0.5 eV (15%) with a whole hole in either functional, which is no fresh test. Half a hole does as well on the oxides, but gives no separate first peak in the hydroxide. The heights weren't checked, and we found no measured spectrum of a film like these or of a defect.", "series": "O K edges: added H atoms in amorphous InGaZnO₄ of low density (4.75 g/cm³)", "cell": {"name": "cell 7, site 148", "atoms_with_no_defect": "In24 Ga24 Zn24 O96", "side_Å": 13.74, "film's_density_g/cm³": 4.75}, "charge": "+1", "hydrogen_is": "a hydroxyl", "atoms_within_4_Å_of_the_defect_or_described_below,_by_their_numbers_in_this_cell,_xyz_in_Å": "H 168: 0.00 0.00 0.00; O 123: -0.15 -0.93 -0.22; Ga 44: 1.05 -1.67 -1.45; In 1: -1.71 -1.83 1.07; O 90: -2.94 -0.21 0.86; O 72: -1.21 -0.53 2.81; O 86: 1.70 -0.88 2.50; O 148: 2.72 -0.95 -1.33; Ga 25: 0.41 0.18 3.25; O 125: 0.15 -1.38 -3.06; Zn 48: 1.37 -2.65 1.89; O 99: 0.75 1.96 2.98; O 163: 1.01 -3.45 -0.91; Ga 37: -2.69 0.61 2.50; In 21: -1.89 -0.85 -3.24; O 144: -0.43 -3.28 1.97; O 75: -3.27 -1.24 -1.73", "O": "atom 123", "is": "a hydroxyl's O", "neighbours_(and_how_many_O_each_metal_has)": "Ga at 1.87 Å (4 O), In at 2.21 Å (6 O); H at 0.964 Å", "from_the_defect_Å": 0.96, "in_the_perfect_film": "Ga at 1.84 Å (4 O), In at 2.11 Å (6 O), In at 2.20 Å (5 O)", "moved_from_there_Å": 0.64, "initial-state_shift_in_r²SCAN_eV": 1.28, "of_which_the_change_from_the_perfect_film_eV": 1.44, "absorption_in_the_perfect_film": {"cross-section_in_Mb_at_every_0.5_eV_from_528_eV": {"r²SCAN, whole hole": "0.00 0.00 0.00 0.00 0.00 0.02 0.06 0.14 0.30 0.62 1.04 1.22 1.08 0.88 0.75 0.72 0.66 0.54 0.59 0.71 0.68 0.59 0.54 0.53 0.51 0.44 0.37 0.36 0.37 0.42 0.48 0.51 0.52 0.48 0.39 0.33 0.32 0.30 0.30 0.32 0.33", "r²SCAN, half a hole": "0.00 0.00 0.00 0.00 0.01 0.04 0.08 0.15 0.25 0.46 0.77 1.10 1.22 1.07 0.97 0.91 0.77 0.68 0.76 0.87 0.81 0.72 0.72 0.75 0.67 0.54 0.46 0.42 0.45 0.52 0.59 0.64 0.64 0.53 0.44 0.41 0.36 0.34 0.35 0.36 0.36", "LAK, whole hole": "0.00 0.00 0.00 0.00 0.00 0.02 0.07 0.15 0.33 0.68 1.06 1.17 1.09 0.92 0.79 0.73 0.59 0.52 0.56 0.59 0.56 0.52 0.54 0.54 0.51 0.43 0.37 0.36 0.37 0.41 0.47 0.50 0.51 0.47 0.37 0.32 0.31 0.29 0.30 0.31 0.33"}, "peaks_in_eV_(and_Mb)": {"r²SCAN, whole hole": "533.4 (1.22), 537.7 (0.72), 543.9 (0.52)", "r²SCAN, half a hole": "533.9 (1.23), 537.5 (0.88), 539.4 (0.75), 543.7 (0.65)", "LAK, whole hole": "533.4 (1.17), 537.5 (0.59), 544.0 (0.51)"}, "edge_eV": {"r²SCAN, whole hole": 531.87, "r²SCAN, half a hole": 531.99, "LAK, whole hole": 531.82}, "mean_energy_eV": {"r²SCAN, whole hole": 538.37, "r²SCAN, half a hole": 538.65, "LAK, whole hole": 538.3}}, "absorption_with_the_defect": {"cross-section_in_Mb_at_every_0.5_eV_from_528_eV": {"r²SCAN, whole hole": "0.00 0.00 0.00 0.00 0.00 0.00 0.00 0.00 0.00 0.01 0.05 0.16 0.36 0.71 1.16 1.63 1.70 1.23 0.86 0.85 0.84 0.71 0.63 0.66 0.75 0.80 0.78 0.71 0.60 0.49 0.42 0.42 0.45 0.45 0.42 0.36 0.32 0.32 0.33 0.32 0.31", "r²SCAN, half a hole": "0.00 0.00 0.00 0.00 0.00 0.00 0.00 0.00 0.00 0.00 0.02 0.06 0.12 0.22 0.40 0.64 1.00 1.41 1.37 1.11 0.96 0.91 0.90 0.91 0.94 0.95 1.00 1.02 0.92 0.75 0.61 0.58 0.59 0.61 0.56 0.47 0.42 0.42 0.40 0.36 0.36", "LAK, whole hole": "0.00 0.00 0.00 0.00 0.00 0.00 0.00 0.00 0.00 0.02 0.11 0.27 0.49 0.81 1.12 1.46 1.47 1.14 0.88 0.85 0.80 0.68 0.63 0.65 0.70 0.76 0.78 0.73 0.62 0.51 0.44 0.43 0.46 0.44 0.39 0.33 0.29 0.30 0.32 0.31 0.30"}, "peaks_in_eV_(and_Mb)": {"r²SCAN, whole hole": "535.8 (1.76), 540.5 (0.80)", "r²SCAN, half a hole": "536.7 (1.46), 541.3 (1.02)", "LAK, whole hole": "535.7 (1.53), 540.9 (0.79)"}, "edge_eV": {"r²SCAN, whole hole": 533.77, "r²SCAN, half a hole": 534.62, "LAK, whole hole": 533.44}, "mean_energy_eV": {"r²SCAN, whole hole": 539.25, "r²SCAN, half a hole": 540.27, "LAK, whole hole": 539.19}}, "change_from_the_perfect_film_eV": {"edge": {"r²SCAN, whole hole": 1.9, "r²SCAN, half a hole": 2.63, "LAK, whole hole": 1.62}, "mean energy": {"r²SCAN, whole hole": 0.88, "r²SCAN, half a hole": 1.62, "LAK, whole hole": 0.89}}, "run_times": ["r²SCAN ground state, with core levels and field gradients, in VASP, 2 runs (168 to 169 atoms): 765 to 931 s each on 16 vCPUs (AMD EPYC).", "r²SCAN single point with a core hole, and its absorption at that density, in VASP, 2 runs (168 to 169 atoms): 2,503 to 3,097 s each on 16 vCPUs (Intel Xeon).", "r²SCAN single point with half a core hole, and its absorption at that density, in VASP, 2 runs (168 to 169 atoms): 2,684 to 3,485 s each on 16 vCPUs (AMD EPYC, Intel Xeon).", "LAK single point with a core hole, and its absorption at that density, in VASP, 2 runs (168 to 169 atoms): 3,217 to 3,267 s each on 16 vCPUs (AMD EPYC, Intel Xeon).", "LAK ground state, with core levels and field gradients, in VASP, 2 runs (168 to 169 atoms): 1,313 to 1,372 s each on 16 vCPUs (AMD EPYC, Intel Xeon)."]}